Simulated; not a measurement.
{"formula": "IrAsS", "space_group": "Pca2_1", "property": "Seebeck coefficient against doping and temperature", "of": {"carriers": "holes"}, "method": {"name": "Boltzmann equation at a constant relaxation time, on r²SCAN's bands with spin–orbit coupling", "program": "The DFT code and BoltzTraP2 26.3.1", "known_error": "In our only tests with gaps over 1 eV in r²SCAN, on three oxides and TiCoSb, whose gaps reach 2.2 eV, it fell short of all 14 measured coefficients, typically by a third."}, "notes": ["BoltzTraP2 interpolated the bands from 438 k-points that symmetry leaves distinct, and misses further points near the edges by about 2 meV.", "Each mass is that of one parabolic band with as many holes and the same conductivity or Seebeck coefficient.", "The values without an axis are for grains of all orientations side by side.", "While one sign of carrier conducts, the coefficient depends on how the relaxation time changes with energy, and not on its length. The second set of values has scattering in proportion to the density of states, which in doped crystals missed measurements by more, nearly always falling short, and sometimes had the wrong sign.", "Doping only moves the Fermi level in the static crystal's bands, which is crude at 10²¹ per cm³. Phonon drag and polarons are left out, and whether the crystal can be so doped or so heated isn't calculated.", "The remaining notes are on the crystal's structure and ground state.", "The gap in r²SCAN is typically 20 to 30% too narrow, by our tests."], "caution": "Some of these results are doubtful; see the notes after them.", "structure": {"cell": {"a": 5.811, "b": 5.815, "c": 5.807}, "sites": [["Ir", "4a", 0.0015, 0.2459, 0], ["As", "4a", 0.1167, 0.6336, 0.1162], ["S", "4a", 0.1129, 0.1355, 0.3871]], "relaxed_in": "r²SCAN", "starting_structure": "a calculated one from the Open Quantum Materials Database"}, "values": {"net_doping_per_cm3": [1e+18, 1e+19, 1e+20, 1e+21], "seebeck_coefficient_microvolt_per_K": {"300 K": [648, 450, 262, 112], "600 K": [757, 559, 362, 179], "900 K": [810, 612, 415, 223]}, "seebeck_coefficient_with_scattering_by_density_of_states_microvolt_per_K": {"300 K": [531, 335, 160, 51], "600 K": [665, 467, 274, 109], "900 K": [730, 538, 341, 159]}, "seebeck_coefficient_by_axis_microvolt_per_K": {"a": {"300 K": [637, 440, 256, 113], "600 K": [757, 559, 363, 181], "900 K": [813, 615, 417, 226]}, "b": {"300 K": [666, 468, 277, 118], "600 K": [765, 567, 370, 183], "900 K": [815, 617, 419, 226]}, "c": {"300 K": [643, 446, 257, 106], "600 K": [750, 552, 356, 172], "900 K": [804, 606, 409, 217]}}, "conductivity_over_relaxation_time_1e18_per_ohm_m_s": {"300 K": [0.026, 0.26, 2.5, 21], "600 K": [0.019, 0.19, 1.9, 17], "900 K": [0.015, 0.15, 1.5, 14]}, "conductivity_over_relaxation_time_by_axis_1e18_per_ohm_m_s": {"a": {"300 K": [0.026, 0.26, 2.4, 20], "600 K": [0.019, 0.19, 1.8, 16], "900 K": [0.015, 0.15, 1.5, 14]}, "b": {"300 K": [0.022, 0.22, 2.2, 20], "600 K": [0.018, 0.18, 1.8, 17], "900 K": [0.015, 0.15, 1.5, 14]}, "c": {"300 K": [0.03, 0.3, 2.9, 23], "600 K": [0.022, 0.22, 2.1, 19], "900 K": [0.017, 0.17, 1.6, 15]}}, "undoped_seebeck_coefficient_microvolt_per_K": {"900 K": -291}, "undoped_seebeck_coefficient_with_scattering_by_density_of_states_microvolt_per_K": {"900 K": -857}, "undoped_seebeck_coefficient_by_axis_microvolt_per_K": {"a": {"900 K": -282}, "b": {"900 K": -324}, "c": {"900 K": -268}}, "undoped_conductivity_over_relaxation_time_1e18_per_ohm_m_s": {"900 K": 0.00046}, "undoped_conductivity_over_relaxation_time_by_axis_1e18_per_ohm_m_s": {"a": {"900 K": 0.00044}, "b": {"900 K": 0.00046}, "c": {"900 K": 0.00048}}, "undoped_carriers_of_each_sign_per_cm3": {"900 K": 9500000000000000.0}, "fermi_level_below_the_valence_band_top_eV": {"300 K": [-0.12, -0.06, 0.01, 0.1], "600 K": [-0.31, -0.2, -0.07, 0.06], "900 K": [-0.54, -0.36, -0.18, 0.01]}, "conductivity_mass_in_electron_masses": {"300 K": [1.1, 1.1, 1.1, 1.4], "600 K": [1.4, 1.4, 1.5, 1.6], "900 K": [1.8, 1.8, 1.8, 2.0]}, "seebeck_mass_in_electron_masses": {"300 K": [3.3, 3.3, 3.5, 4.1], "600 K": [3.9, 3.9, 3.9, 4.0], "900 K": [3.9, 3.9, 3.9, 3.9]}, "highest_power_factor_over_relaxation_time_1e10_W_per_m_K2_s": {"300 K": 26, "600 K": 55, "900 K": 71}, "doping_at_that_power_factor_per_cm3": {"300 K": 7e+20, "600 K": 1e+21, "900 K": 1e+21}, "seebeck_coefficient_at_that_power_factor_microvolt_per_K": {"300 K": 129, "600 K": 179, "900 K": 223}, "gap_of_these_bands_eV": 1.6}, "ground_state": {"method": "r²SCAN", "program": "dft", "energy_above_hull_meV_per_atom": 0, "magnetic_order": "none"}, "notes_on_the_results": {"notes": ["The bands have a gap of 1.60 eV, against a gap of 1.67 eV without spin–orbit coupling.", "Within 0.3 eV of their top, the valence bands have maxima at a point near k = (0.4, 0.5, 0) (2 valleys, in one spin–orbit branch), at a point near k = (0.5, 0, 0.38) (2 valleys, in one spin–orbit branch, 0.01 eV lower), at a point near k = (0, 0.43, 0.4) (4 valleys, in one spin–orbit branch, 0.02 eV lower), at the zone-boundary point k = (0, 0.5, 0.5) (one valley, in one spin–orbit branch, 0.13 eV lower) and further off at other points. Here k is in the reciprocal axes of the conventional cell. Valleys with a barrier of under 15 meV between them count as one. Where the coupling parts the spins, a valley that is named for a point may lie beside it.", "The undoped values hang on the gap, and the coefficient above all on the assumption that electrons and holes have the same relaxation time. At 900 K they hold only for a perfect crystal, since a real one's defects can outnumber so few carriers. At 900 K the coefficient can be tens of μV/K off, since the sums count no state over 18 kT from the Fermi level. At 300 and 600 K the gap is too wide for the sums to give them.", "The highest power factor is sought among the dopings of 10¹⁷ to 10²¹ per cm³ that give the coefficient the carriers' own sign, and leave the Fermi level within 0.5 eV of the gap. At 600 and 900 K it is still rising at one of those limits."]}, "run_times": {"this_property": ["r²SCAN+SOC single point with band energies, 3 runs (12 atoms, 54 k-points): from 21 s (bands at 45 k-points) to 72 s (bands at 228 k-points) on 16 vCPUs (AMD EPYC), summing to 2.5 min.", "BoltzTraP2, band interpolation and Boltzmann transport (12 atoms, 24 bands, 438 irreducible k-points): 11 s on 4 vCPUs (AMD EPYC).", "BoltzTraP2, band interpolation and search for valleys (12 atoms, 24 bands, 438 irreducible k-points): 5 s on 4 vCPUs (AMD EPYC).", "Together these used 41 vCPU-minutes."]}}